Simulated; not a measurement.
{"material": "amorphous Si₅₀Mg₂₇Al₂₃ oxide", "nominal_atomic_percent": {"Al": 8.8, "Mg": 10.33, "O": 61.76, "Si": 19.12}, "how_its_cells_were_made": "The learned potential PET-MAD-S 1.6 cooled 6 melts of about 99 atoms (starting temperature 3800 to 4200 K) at 83 to 92 K/ps, with its pressure corrected to DFT's, to 45% of their starting temperature, and then to 300 K in a few ps. VASP, in r²SCAN+rVV10 without spin, then relaxed each glass's atoms and volume at 0 K. Springs kept the hot anions from pairing. So fast a quench leaves more disorder than a real glass has, and the composition may really crystallise or unmix.", "cell": "Number 6 of 6. One cell's values scatter about the glass's.", "atoms_in_the_cell": {"Al": 8, "Mg": 11, "O": 61, "Si": 19}, "structure": {"method": "A learned potential's quench, last relaxed in r²SCAN+rVV10 by our DFT code.", "cubic_cell_side_angstrom": 10.533, "positions_angstrom": {"Al": [[3.63, 9.6, 3.79], [0.9, 1.2, 3.26], [6.35, 4.24, 2.19], [4.02, 5.12, 6.04], [6.27, 6.53, 7.77], [2.41, 5.97, 8.66], [8.63, 10.0, 3.47], [5.17, 0.0, 6.54]], "Mg": [[9.86, 8.58, 6.38], [7.09, 1.72, 0.08], [7.47, 5.04, 5.56], [2.26, 0.04, 0.53], [6.05, 3.35, 7.75], [7.26, 9.33, 0.9], [5.35, 6.08, 0.37], [8.59, 2.28, 2.93], [2.77, 2.54, 8.01], [0.74, 8.72, 8.99], [2.25, 7.92, 6.45]], "O": [[9.87, 3.69, 2.86], [1.9, 0.11, 4.28], [2.72, 8.1, 4.55], [6.9, 7.24, 4.04], [1.65, 2.65, 3.95], [5.31, 7.85, 8.27], [0.85, 4.21, 6.03], [0.98, 9.62, 6.59], [3.03, 6.13, 7.05], [7.46, 7.06, 6.53], [2.79, 9.64, 2.18], [3.91, 5.73, 4.44], [4.24, 9.36, 10.24], [0.31, 2.76, 10.17], [8.78, 1.69, 1.04], [2.66, 8.45, 8.3], [2.02, 4.24, 8.92], [7.31, 3.14, 9.3], [1.57, 8.74, 0.23], [0.59, 8.08, 2.54], [7.07, 10.47, 2.63], [1.66, 1.7, 6.46], [0.82, 1.01, 1.44], [0.8, 6.67, 8.94], [5.0, 1.4, 0.12], [9.38, 5.4, 4.91], [4.75, 0.56, 3.9], [2.8, 3.08, 0.54], [5.67, 5.13, 6.74], [7.65, 4.56, 0.98], [9.35, 9.01, 8.22], [7.56, 10.44, 9.81], [6.67, 5.69, 9.28], [0.43, 6.97, 6.26], [1.35, 5.85, 4.08], [10.08, 0.44, 9.59], [6.34, 7.71, 1.21], [5.87, 1.65, 6.52], [9.78, 0.77, 3.6], [4.87, 8.45, 3.26], [8.57, 8.98, 4.95], [0.84, 5.15, 0.51], [2.82, 6.95, 2.16], [5.2, 4.01, 0.73], [4.43, 3.16, 8.86], [3.33, 3.48, 6.09], [3.68, 6.62, 9.83], [8.33, 0.77, 7.31], [9.74, 7.29, 0.29], [5.48, 5.78, 2.4], [9.21, 5.09, 9.42], [7.48, 4.46, 3.63], [8.84, 8.95, 2.05], [9.14, 6.33, 2.57], [7.77, 3.3, 6.44], [6.38, 2.4, 2.53], [3.5, 10.24, 6.12], [2.85, 0.88, 9.33], [6.12, 9.28, 5.8], [5.24, 0.08, 8.26], [7.44, 1.29, 4.63]], "Si": [[10.2, 1.47, 0.35], [7.16, 8.18, 5.34], [7.48, 1.74, 6.25], [6.19, 1.05, 3.45], [7.74, 4.58, 9.92], [0.4, 5.65, 5.38], [1.95, 0.15, 5.9], [5.86, 7.33, 2.74], [4.33, 2.97, 10.46], [1.5, 3.81, 10.4], [1.87, 3.07, 5.46], [10.37, 6.01, 10.06], [4.36, 0.3, 9.52], [8.75, 10.43, 8.69], [9.73, 7.63, 1.88], [3.98, 8.11, 9.14], [1.99, 8.3, 1.73], [9.04, 4.93, 3.33], [2.76, 6.65, 3.79]]}}, "density": {"method": "The volume that VASP's r²SCAN+rVV10 gave after the learned potential's quench.", "known_error": "It was 4% from the measured density (root mean square) in 45 oxide glasses and dense films.", "g_per_cm3": 2.83}, "thermal_conductivity": {"method": "Calculated by the harmonic theory of Allen and Feldman, in r²SCAN+rVV10 without spin, by our plane-wave PAW DFT code. That relaxed the cell's atoms again at its volume, to 0.003 eV/Å, and found its force constants by perturbation theory, at 500 eV and Γ. They were interpolated to 4×4×4 wavevectors, with the long-ranged forces of the Born charges. A mode's diffusivity sums its couplings to the others by the heat flux, and we gave that sum's delta function a Gaussian's standard deviation of 1.5 meV, which is four spacings of the lower half of the modes. The modes have Bose–Einstein statistics, and the structure is frozen at every temperature. Anharmonicity, the long free paths of sound waves, any electrons' heat and a film's interfaces are left out.", "known_error": "It usually reads low, and it failed its check on films. For about 55 bulk oxide glasses at room temperature, it gave a median 0.8 of the measured value, and 0.65 to 1.1 for eight in ten. About a quarter of those were measured as diffusivities, which we multiplied by our own heat capacities. For 19 oxide and nitride films the median was 0.8 too, but that range was 0.5 to 1.6, and it predicted the changes between one laboratory's films no better than assuming none. In–Zn and In–Ga–Zn oxides read 0.45 to 0.75, and no oxide of Hf or Zr could be checked. Other temperatures are nearly unchecked, and the cold values can be much lower still, as Si₃N₄'s was at 100 K.", "at_300_k_w_per_m_k": 1.13, "along_x_y_and_z_at_300_k_w_per_m_k": [1.1, 1.24, 1.06], "by_temperature_w_per_m_k": {"100 K": 0.504, "150 K": 0.747, "200 K": 0.919, "250 K": 1.04, "300 K": 1.13, "400 K": 1.25, "500 K": 1.32, "600 K": 1.37}}, "dielectric_response": {"method": "Perturbation theory in r²SCAN+rVV10 by our DFT code, on a shifted 2×2×2 mesh, with the ions' part from the harmonic modes at Γ. One soft mode can dominate that part in a cell.", "known_error": "These weren't themselves checked against measurements. In 356 oxide cells both constants were a median 2% above those of a method in VASP, whose static constant erred by about 25% against measured oxides. That one was 1.6 to 1.8 times too high for five of nine films with much La or Zr, and only 0.4 to 0.6 of the four highest measured constants, those of Nb₂O₅, SrTa₂O₆, LaLuO₃ and a bismuth borate.", "electronic_dielectric_constant": 2.57, "static_dielectric_constant": 7.04, "mean_born_charges_e": {"Al": 2.79, "Mg": 2.05, "O": -1.7, "Si": 3.11}}, "run_times": ["r²SCAN+rVV10 relaxation, perturbation theory with a field and Allen–Feldman sums in our DFT code (99 atoms): 349 s on 16 vCPUs (AMD EPYC)."]}